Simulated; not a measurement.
{"formula": "AgCuPtF6", "space_group": "P4_2nm", "property": "elastic stiffness", "method": {"name": "r²SCAN, from the stresses under strains of about 1% with the atoms relaxed, at 0 K", "program": "dft", "known_error": "In our tests of r²SCAN on semiconductors and insulators without moments, the bulk modulus was typically 6% from the measured one (167 crystals), and the shear modulus 4%, mostly too high (57)."}, "notes": ["The constants are the independent ones, in Voigt's notation, with x along a and y in the plane of a and b.", "The values leave out spin–orbit coupling.", "The remaining notes are on the crystal's structure and ground state.", "r²SCAN puts Cu's and Ag's filled d levels too high, so such a compound's gap is typically 1 to 2 eV too narrow, and can close."], "caution": "Some of these results are doubtful; see the notes after them.", "values": {"bulk_modulus_GPa": null, "shear_modulus_GPa": null, "young_modulus_GPa": null, "poisson_ratio": null, "elastically_stable": false, "elastic_constants_GPa": {"C11": 70.9, "C12": 62.8, "C13": 67.1, "C33": 113, "C44": -1.6, "C66": 32.9}, "density_g_per_cm3": 6.42}, "structure": {"cell": {"a": 4.989, "c": 9.993}, "sites": [["Ag", "2a", 0, 0, 0], ["Cu", "2a", 0, 0, 0.3258], ["Pt", "2a", 0, 0, 0.6675], ["F", "4c", 0.1749, 0.1749, 0.5103], ["F", "4c", 0.2057, 0.2057, 0.8068], ["F", "4c", 0.217, 0.217, 0.1819]], "relaxed_in": "r²SCAN", "starting_structure": "a calculated one from the Alexandria database"}, "ground_state": {"method": "r²SCAN", "program": "dft", "energy_above_hull_meV_per_atom": 119, "magnetic_order": "none"}, "notes_on_the_results": {"notes": ["The crystal is mechanically unstable, and has no moduli: the strain ε₄ lowers its energy. That strain's stiffness is so near zero that a small error could reverse this.", "The constants are rough, as the different strains' results disagree by up to 6 GPa."]}, "run_times": {"this_property": ["r²SCAN relaxation in a fixed cell for the elastic constants, 5 runs (18 atoms, 216 k-points): from 16 s (2 steps) to 56 s (7 steps) on 16 vCPUs (AMD EPYC), summing to 3.0 min.", "r²SCAN single point for the elastic constants (18 atoms, 216 k-points): 25 s on 4 vCPUs (AMD EPYC).", "Together these used 50 vCPU-minutes."]}}